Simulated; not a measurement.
{"formula": "Y7IrSe5", "space_group": "Cmc2_1", "property": "orbital make-up of the electronic states", "method": {"name": "r²SCAN+rVV10, with Löwdin's projections of the states", "program": "our DFT code", "known_error": "In our tests on 61 crystals, our DFT code and VASP agreed within 0.05 eV on a centre and 1 point on a share nine times in ten, but another choice of orbitals often changes a share by 10 to 60% of itself, and typically moves a centre by 0.1 eV, or by 0.3 for an early metal's d and 0.7 for a metal's p."}, "notes": ["Our DFT code projects the states on free atoms' orbitals, made orthogonal by Löwdin's method, and our own script averages over energy, so counts and shares are approximate.", "A shell's centre is the mean energy of the middle 80% of its filled states, over all its element's atoms, and its marks are the means around their 10% and 90% points. Its count includes its share of the bonds, so a formally empty shell has one too.", "Energies are from the Fermi level, and states are counted down to −12 eV, or −17 for Y 4d and Se 4p. A shell may have gaps between its marks, so its centre is a mean and needn't be a level. Weight in a distant band can pull a mark far out, and the centre too.", "Densities of states are of both spins, and are converged to about 5%, except beside narrow peaks and in dips. Those at the Fermi level are averaged over about 0.1 eV, so beside a steep edge they take in its tail.", "The rest of the states lies in shells that aren't named, such as most elements' outer s, or in no orbital, as between the atoms. Most metals' empty p shells aren't projected on, so their neighbours' counts and shares take in part of that weight.", "The d shell of Y is wide enough to take in part of the neighbours' states, so its weight in the filled states and at the Fermi level can be too high.", "These states are calculated without spin–orbit coupling, which would split Ir 5d and Se 4p."], "caution": "The crystal's structure or ground state is in some doubt; see the notes after the results.", "structure": {"cell": {"a": 3.947, "b": 13.377, "c": 24.246}, "sites": [["Y", "4a", 0, 0.0464, 0], ["Y", "4a", 0, 0.1294, 0.2821], ["Y", "4a", 0, 0.1479, 0.7096], ["Y", "4a", 0, 0.29, 0.0662], ["Y", "4a", 0, 0.3079, 0.9312], ["Y", "4a", 0, 0.3939, 0.374], ["Y", "4a", 0, 0.4226, 0.6377], ["Ir", "4a", 0, 0.3072, 0.4861], ["Se", "4a", 0, 0.0462, 0.3895], ["Se", "4a", 0, 0.0631, 0.6038], ["Se", "4a", 0, 0.2135, 0.1755], ["Se", "4a", 0, 0.2313, 0.8197], ["Se", "4a", 0, 0.4874, 0.2506]], "relaxed_in": "r²SCAN+rVV10", "starting_structure": "a calculated one from the Alexandria database"}, "values": {"filled_shells": {"Y 4d": {"electrons_per_atom": 2.1, "centre_eV": -3.12, "lower_mark_eV": null, "upper_mark_eV": -0.4}, "Ir 5d": {"electrons_per_atom": 8.0, "centre_eV": -2.61, "lower_mark_eV": -3.0, "upper_mark_eV": -2.1}, "Se 4p": {"electrons_per_atom": 4.6, "centre_eV": -5.03, "lower_mark_eV": -6.2, "upper_mark_eV": -4.0}}, "states_at_the_fermi_level_per_eV_per_atom": 0.39, "mean_states_per_eV_per_atom_in_ranges_from_the_fermi_level": {"−1.5 to 0 eV": 0.41, "−0.3 to 0 eV": 0.36, "0 to 0.3 eV": 0.46, "0 to 1.5 eV": 0.63}, "shares_at_the_fermi_level_percent": {"Y 4d": 77, "Se 4p": 7, "Ir 5d": 4, "the rest": 12}, "states_at_the_fermi_level_per_eV_per_atom_of_its_element": {"Y 4d": 0.56, "Ir 5d": 0.21, "Se 4p": 0.069}}, "ground_state": {"method": "r²SCAN+rVV10", "program": "our DFT code", "energy_above_hull_meV_per_atom": 17, "magnetic_order": "ferromagnetic", "kind_of_order_is_decided_in_this_method": false}, "notes_on_the_results": {"notes": ["Part of Y 4d lies far down, among the s bands, which pull its lower mark down to −9.0 eV, so that isn't given as a value.", "Within 1.5 eV of the Fermi level the density of states, per eV and atom and averaged over about 0.1 eV, is highest (0.97) at the upper end of that range. Within 1.5 eV of the Fermi level it is lowest (0.052) at the lower end of that range.", "The remaining notes are on the crystal's structure and ground state.", "The magnetic order is undecided, since a rougher run with opposed spins, which are slight within the atomic spheres, ended near or below parallel spins and wasn't followed up. DFT often gives a metal weak moments that the real one lacks, so this one's may not be real."]}, "run_times": {"this_property": ["Our DFT code, r²SCAN+rVV10 single point with density of states (26 atoms, 243 k-points, 867-point k-mesh for the density of states, spin-polarised): 13 min on 16 vCPUs (AMD EPYC)."]}}